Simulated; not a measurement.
{"formula": "Sc6PdBi2", "space_group": "P-62m", "property": "magnetic ground state among collinear orders", "method": {"name": "r²SCAN", "program": "dft", "known_error": "On metals with no moment on V to Ni or in an f shell in our tests, it told rightly whether a magnet has a net moment or is an antiferromagnet in 4 of 7, gave moments to 7 of 18 that have no magnetic order, and made weak magnets' moments several times too large. Its competing phases and elements may have used any of our builds. Put on one zero, their energies agreed within 0.13 meV per atom in nine of ten, but about one magnetic run in fifty ended in another state."}, "notes": ["The moments are spins alone, and a site's is that within a sphere whose radius is about 0.4 of its atom's shortest bond.", "A label such as Sc1 counts that element's sites, in the structure's order.", "The values with spin–orbit coupling rest on a further run, with no atom moved and the spins started along c. All the others leave it out.", "The polarisation is averaged over about 0.1 eV.", "r²SCAN can give a metal moments that are too large, or that the real one lacks, and can choose the wrong order."], "caution": "Some of these results are doubtful; see the notes after them.", "values": {"magnetic_order": "ferromagnetic", "kind_of_order_is_decided_in_this_method": true, "net_moment_μB_per_formula_unit": 4.5, "magnetisation_T": 0.25, "site_moments_μB": {"Sc1": 0.48, "Sc2": 0.35, "Pd": 0.12, "Bi": -0.04}, "spin_polarisation_at_fermi_level_percent": 33, "with_spin_orbit": {"sizes_of_spin_moments_μB": {"Sc": {"from": 0.35, "to": 0.49}}, "net_spin_moment_μB_per_formula_unit": 4.53}, "without_it_on_the_same_k_points": {"sizes_of_spin_moments_μB": {"Sc": {"from": 0.34, "to": 0.48}}, "net_spin_moment_μB_per_formula_unit": 4.49}, "list_of_orders": [{"order": "parallel spins", "energy_meV_per_magnetic_atom": 0}, {"order": "spins opposed in none of the Sc2–Sc2 pairs at 3.96 Å and 2/3 at 5.29 Å (0.3 μB on only 2/3 of the Sc)", "energy_meV_per_magnetic_atom": 14.2}, {"order": "spins opposed in all of the Sc2–Sc2 pairs at 3.96 Å and none at 5.29 Å (0.2 μB on only half of the Sc)", "energy_meV_per_magnetic_atom": 27}, {"order": "no moments", "energy_meV_per_magnetic_atom": 35}]}, "structure": {"cell": {"a": 7.859, "c": 3.956}, "sites": [["Sc", "3f", 0.3966, 0, 0], ["Sc", "3g", 0.7605, 0, 0.5], ["Pd", "1a", 0, 0, 0], ["Bi", "2d", "1/3", "2/3", 0.5]], "relaxed_in": "r²SCAN", "starting_structure": "a calculated one from the Alexandria database"}, "ground_state": {"method": "r²SCAN", "program": "dft", "energy_above_hull_meV_per_atom": 23}, "notes_on_the_results": {"notes": ["By their coarse meshes of k-points, the list's energies can be several meV off.", "This is the lowest state found from ten collinear starts. The list's distances and energies, per Sc, are from rougher runs with fewer k-points, on the structure relaxed from parallel spins. With the two compared states relaxed and with the full k-points, the best other state lies 12.8 meV per Sc higher."]}}